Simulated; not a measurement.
{"title": "Zn(CH₃)₂(g) → ZnCH₃* + CH₃*, at two bonded surface atoms (bare In and bare P) on InP(111)A-2×2", "sort": "dissociative adsorption", "process": "epitaxy on InP from the vapour, or its doping, pretreatment or contamination", "equation": "Zn(CH₃)₂(g) → ZnCH₃* + CH₃*", "surface": "InP(111)A-2×2: one In vacancy in each 2×2 unit. It is clean. The site is two bonded surface atoms (In and P), which are bare. In the equation, * marks a group on the surface.", "molecules": ["dimethylzinc"], "series": [{"series": "dissociative adsorption, as the face changes (reaction: Zn(CH₃)₂(g) → ZnCH₃* + CH₃*; crystal: InP; cover of the other sites: none)", "what_changes": "the face", "here": "(111)A-2×2, at two bonded surface atoms (bare In and bare P)"}, {"series": "dissociative adsorption, as the crystal changes (reaction: Zn(CH₃)₂(g) → ZnCH₃* + CH₃*; face: (111)A-2×2; cover of the other sites: none; site: two bonded surface atoms)", "what_changes": "the crystal", "here": "InP, at two bonded surface atoms (bare In and bare P)"}, {"series": "dissociative adsorption, as the reaction changes (crystal: InP; face: (111)A-2×2; cover of the other sites: none; at two bonded surface atoms (bare In and bare P))", "what_changes": "the reaction", "here": "Zn(CH₃)₂(g) → ZnCH₃* + CH₃*"}], "method": {"slab": "The slab has 8 atomic layers, and was built at the bulk's r²SCAN+rVV10 lattice constants. Its lowest two layers are held, as is the underside's ending of H on three dangling bonds in four. The top's reconstruction and cover were chosen, and weren't tested against others. For this record DFT relaxed all but the 33 held atoms of the slab's 102 (In₄₅P₄₈H₉), in a periodic cell of 14.42 by 14.42 Å at 60° (1.80 nm²) that is 27.5 Å high.", "dft": "Plane-wave PAW DFT in our DFT code, with a cutoff of 510 eV (around which the plane waves fade out), a 2×2 mesh of k-points shifted from Γ by 0.5 and 0.5 of a step, Gaussian smearing of 0.02 eV and a dipole correction. Each gas is one molecule in a box, at the same cutoff. Structures were converged on r²SCAN+rVV10's own forces, to 0.03 eV/Å unless a doubt says otherwise, by our optimiser, in which a learned potential only chooses the next point. Each energy is then a single point with a search for lower electronic states, magnetic ones included. The values in HSE06-D3(BJ), rev-vdW-DF2, RPBE and ωB97M-V are such single points on r²SCAN+rVV10's structures, and not those methods' own minima or saddles. RPBE has no dispersion term, so can put a state that dispersion binds, as it does a large adsorbed molecule, far too high.", "search": "Paths were searched with the potential PET-MAD (PET-MAD-S 1.6, learned from r²SCAN without spin), with D3(BJ) added. From 2 choices of reacting atoms it relaxed 102 poses with the bonds half made, tried to climb from 16 of them to saddles, and drove the bonds from 10 other starts, and found 10 paths, repeats included. The choices were of these sorts: ZnCH₃ goes to the In atom and CH₃ to the P atom; ZnCH₃ goes to the P atom and CH₃ to the In atom. One of the lowest paths was then tried in DFT. Each saddle has a negative curvature in DFT, and was followed down on both sides. A lower path, or another reaction altogether, may exist. Any barrier between the gas and the path's start wasn't searched for in DFT.", "zero_point_terms": "They are harmonic, from the vibrations of 15 atoms at and around the reacting bonds, with all the others held. Each is for r²SCAN+rVV10's own states, and needn't suit a method whose value is between others.", "warnings": "The optimiser's points go through the program's interface for dynamics, which can warn of a trajectory's energy whenever the search jumps to an unrelated structure. A real change of electronic state at a given structure shows against its single point, and is then listed as a doubt."}, "known_errors": ["This sort of step missed our check against measurements. Against 3 measured activation energies of hydrides' and HCl's sticking on Si(001) and Ge(001), with zero-point terms added and the lowest of our mechanisms for each, r²SCAN+rVV10 was off by 0.33 eV on average (98% of their mean size), and too low in each. On the same structures the error was 0.26 eV (77%) in HSE06-D3(BJ), 0.21 eV (62%) in rev-vdW-DF2, 0.19 eV (57%) in RPBE. An apparent activation energy of sticking is only a rough measure of the saddle's energy from the gas.", "In 94 random steps of this kind, a second search with two to four times the tries found a path more than 0.1 eV lower, or one with no barrier, in 6, where barriers averaged 1.0 eV. Six slower ones hadn't ended, and neither search can find a mechanism that wasn't among its routes.", "On our structures, mostly of non-metals, VASP's single points repeated 133 of r²SCAN+rVV10's barriers to 0.008 eV on average (1% of their mean size), and 159 reaction energies to 0.012 eV (1%). A finer k-mesh moved such values by under 0.01 eV on average (under 1%), and by 0.17 eV at most.", "Energies are electronic ones, extrapolated to no smearing, with no zero-point, thermal or entropy terms and no spin–orbit coupling. They hold for this slab and coverage, and the slab's size wasn't varied for this case."], "reacting_bonds": {"site_and_mechanism": "ZnCH₃ goes to the P atom and CH₃ to the In atom", "bonds_to_form": ["Zn103–P13", "C104–In4"], "bonds_to_break": ["Zn103–C104"]}, "outcome": "One saddle was found on the path.", "values": [{"quantity": "barrier", "definition": "The energy of the saddle less that of the path's start.", "eV": {"r²SCAN+rVV10": 0.04, "HSE06-D3(BJ)": 0.06, "rev-vdW-DF2": 0.19, "RPBE": 0.19, "ωB97M-V": 0.11}, "agreement": "The slab's 4 methods with dispersion span 0.15 eV.", "zero_point_term_to_add_eV": {"r²SCAN+rVV10": 0.0}}, {"quantity": "saddle's energy from the gas", "definition": "The energy of the saddle less that of the reactants apart. It's negative where the saddle lies below the gas's level.", "eV": {"r²SCAN+rVV10": -0.51, "HSE06-D3(BJ)": -0.59, "rev-vdW-DF2": -0.2, "RPBE": 0.43, "ωB97M-V": -0.45}, "agreement": "The slab's 4 methods with dispersion agree on the sign, and span 0.39 eV, or 76% of r²SCAN+rVV10's value. RPBE, without dispersion, has the opposite sign to r²SCAN+rVV10.", "zero_point_term_to_add_eV": {"r²SCAN+rVV10": 0.02}}, {"quantity": "reverse barrier", "definition": "The energy of the saddle less that of the path's end.", "eV": {"r²SCAN+rVV10": 1.37, "HSE06-D3(BJ)": 1.44, "rev-vdW-DF2": 1.25, "RPBE": 1.31, "ωB97M-V": 1.27}, "agreement": "The slab's 4 methods with dispersion span 0.19 eV, or 14% of r²SCAN+rVV10's value.", "zero_point_term_to_add_eV": {"r²SCAN+rVV10": -0.01}}, {"quantity": "largest rise", "definition": "Each method's own largest rise from one state to a later one, between the reactants and the products, among the states that it calculated. In r²SCAN+rVV10 it's from the path's start to the saddle.", "eV": {"r²SCAN+rVV10": 0.04, "HSE06-D3(BJ)": 0.06, "rev-vdW-DF2": 0.19, "RPBE": 0.43, "ωB97M-V": 0.11}, "agreement": "The slab's 4 methods with dispersion span 0.15 eV.", "zero_point_term_to_add_eV": {"r²SCAN+rVV10": 0.0}}, {"quantity": "adsorption energy", "definition": "The energy of the path's start less that of the reactants apart. It's negative where the gas binds, before it reacts. Only places near the reacting sites were searched.", "eV": {"r²SCAN+rVV10": -0.55, "HSE06-D3(BJ)": -0.65, "rev-vdW-DF2": -0.39, "RPBE": 0.24, "ωB97M-V": -0.55}, "agreement": "The slab's 4 methods with dispersion agree on the sign, and span 0.26 eV, or 47% of r²SCAN+rVV10's value. RPBE, without dispersion, has the opposite sign to r²SCAN+rVV10.", "zero_point_term_to_add_eV": {"r²SCAN+rVV10": 0.03}}, {"quantity": "reaction energy", "definition": "The energy of the path's end less that of the reactants apart. It's negative where the step releases energy. The product is the minimum in which this path ends, and may not be the lowest.", "eV": {"r²SCAN+rVV10": -1.88, "HSE06-D3(BJ)": -2.04, "rev-vdW-DF2": -1.45, "RPBE": -0.88, "ωB97M-V": -1.72}, "agreement": "The slab's 4 methods with dispersion agree on the sign, and span 0.59 eV, or 31% of r²SCAN+rVV10's value. RPBE, without dispersion, has the same sign as r²SCAN+rVV10.", "zero_point_term_to_add_eV": {"r²SCAN+rVV10": 0.04}}], "rate_constants": {"about": "log₁₀ of rates in s⁻¹ over one saddle at one site, by harmonic transition-state theory. Each takes its method's energies, and r²SCAN+rVV10's quantum vibrations of the atoms that the zero-point terms cover, with those under 50 cm⁻¹ raised to that. The spread is that of the methods with dispersion. It isn't the whole error, since tunnelling, other paths, anharmonic motion and the other atoms' entropy are left out. None is given where a barrier is too low for the theory, or from a molecule that the method binds by under 3kT. They haven't been checked against measurements, and aren't rates of growth or etching.", "tables": [{"of": "From the gas over the saddle. It's for a free site and an ideal gas at 1 Torr, and holds while adsorbed molecules mostly desorb again. None is given where they would mostly fill the site.", "rates": [{"celsius": 400, "log10_per_second": {"r²SCAN+rVV10": null, "HSE06-D3(BJ)": null, "rev-vdW-DF2": 2.4, "RPBE": -2.4, "ωB97M-V": 4.2}}, {"celsius": 550, "log10_per_second": {"r²SCAN+rVV10": 4.2, "HSE06-D3(BJ)": null, "rev-vdW-DF2": 2.3, "RPBE": -1.6, "ωB97M-V": 3.8}}, {"celsius": 700, "log10_per_second": {"r²SCAN+rVV10": 3.8, "HSE06-D3(BJ)": 4.2, "rev-vdW-DF2": 2.2, "RPBE": -1.1, "ωB97M-V": 3.5}, "spread_in_decades": 2.0}]}, {"of": "From the path's start over the saddle. The molecule can desorb instead, so this doesn't rank gases by how readily they react.", "rates": [{"celsius": 400, "log10_per_second": {"r²SCAN+rVV10": 11.8, "HSE06-D3(BJ)": 11.7, "rev-vdW-DF2": 10.7, "RPBE": null, "ωB97M-V": 11.3}, "spread_in_decades": 1.1}, {"celsius": 550, "log10_per_second": {"r²SCAN+rVV10": 11.9, "HSE06-D3(BJ)": 11.8, "rev-vdW-DF2": 11.0, "RPBE": null, "ωB97M-V": 11.5}, "spread_in_decades": 0.9}, {"celsius": 700, "log10_per_second": {"r²SCAN+rVV10": 11.9, "HSE06-D3(BJ)": 11.8, "rev-vdW-DF2": 11.1, "RPBE": null, "ωB97M-V": 11.6}, "spread_in_decades": 0.8}]}, {"of": "Backwards from the path's end over the saddle.", "rates": [{"celsius": 400, "log10_per_second": {"r²SCAN+rVV10": 2.3, "HSE06-D3(BJ)": 1.7, "rev-vdW-DF2": 3.2, "RPBE": 2.7, "ωB97M-V": 3.0}, "spread_in_decades": 1.5}, {"celsius": 550, "log10_per_second": {"r²SCAN+rVV10": 4.1, "HSE06-D3(BJ)": 3.7, "rev-vdW-DF2": 4.9, "RPBE": 4.5, "ωB97M-V": 4.7}, "spread_in_decades": 1.2}, {"celsius": 700, "log10_per_second": {"r²SCAN+rVV10": 5.4, "HSE06-D3(BJ)": 5.0, "rev-vdW-DF2": 6.0, "RPBE": 5.7, "ωB97M-V": 5.9}, "spread_in_decades": 1.0}]}]}, "notes": ["Where two minima follow each other on the path, the saddle between them wasn't located. They can differ in conformation or in bonding."], "states": {"about": "All of these are r²SCAN+rVV10's, unless a key names another method. An atom's number is its place in the cell, and a bonded neighbour is any atom within about 1.3 times the sum of the covalent radii, which at a saddle can be a mere contact. Energies count from the surface before the step, with any arriving gas far away. An imaginary wavenumber is from DFT's curvature along a direction that the optimiser's model gave, so its size is a lower limit. A slab's gap and edges are those of the whole thin slab at its k-points, surface states and underside included, so they aren't the material's own. Those points omit Γ, so they can overstate even the slab's gap, and serve only to compare states. Where a molecule has no bound empty level, its LUMO is a state of its box. The dipole is the whole cell's, and is positive where its positive end is on top.", "in_order": [{"state": "the surface before the step", "is": "a minimum", "bonded_neighbours_Å": {"In4": "P13 2.50, P17 2.50, P14 2.59", "P13": "In4 2.50, In3 2.50, In25 2.60"}, "bader_charges_e": {"In4": 0.82, "P13": -0.75}, "gap_eV": {"r²SCAN+rVV10": 1.49, "HSE06-D3(BJ)": 1.88}, "band_edges_from_the_vacuum_eV": {"r²SCAN+rVV10": {"highest_filled": -4.51, "lowest_empty": -3.01}, "HSE06-D3(BJ)": {"highest_filled": -4.69, "lowest_empty": -2.81}}, "dipole_e_Å": 0.15}, {"state": "the arriving gas", "is": "a molecule of ZnC₂H₆", "lengths_Å": {"Zn103–C104": 1.91}, "bonded_neighbours_Å": {"Zn103": "C108 1.91, C104 1.91", "C104": "H107 1.09, H105 1.09, H106 1.09, Zn103 1.91"}, "bader_charges_e": {"Zn103": 0.8, "C104": -0.37}, "homo_lumo_gap_eV": {"r²SCAN+rVV10": 5.88, "HSE06-D3(BJ)": 6.15}}, {"state": "the path's start", "is": "a minimum", "energy_eV": -0.55, "lengths_Å": {"Zn103–P13": 2.81, "C104–In4": 3.53, "Zn103–C104": 1.94}, "bonded_neighbours_Å": {"In4": "P17 2.50, P13 2.50, P14 2.58", "P13": "In3 2.50, In4 2.50, In25 2.60, Zn103 2.81", "Zn103": "C108 1.94, C104 1.94, P13 2.81", "C104": "H105 1.09, H106 1.09, H107 1.10, Zn103 1.94"}, "bader_charges_e": {"In4": 0.86, "P13": -0.81, "Zn103": 0.82, "C104": -0.36, "sum over the atoms from the gas": -0.08}, "gap_eV": {"r²SCAN+rVV10": 1.5, "HSE06-D3(BJ)": 1.89}, "dipole_e_Å": -0.01}, {"state": "intermediate 1", "is": "a minimum", "energy_eV": -0.52, "lengths_Å": {"Zn103–P13": 2.55, "C104–In4": 2.67, "Zn103–C104": 2.03}}, {"state": "the saddle", "is": "a saddle", "energy_eV": -0.51, "lengths_Å": {"Zn103–P13": 2.44, "C104–In4": 2.51, "Zn103–C104": 2.12}, "angles_deg": {"C104–Zn103–P13": 113, "Zn103–C104–In4": 77}, "imaginary_wavenumber_per_cm": 21, "bonded_neighbours_Å": {"In4": "C104 2.51, P17 2.53, P13 2.55, P14 2.60, Zn103 2.90", "P13": "Zn103 2.44, In3 2.49, In4 2.55, In25 2.57", "Zn103": "C108 1.95, C104 2.12, P13 2.44, In4 2.90", "C104": "H105 1.09, H106 1.10, H107 1.10, Zn103 2.12, In4 2.51"}, "bader_charges_e": {"In4": 0.95, "P13": -0.92, "Zn103": 0.83, "C104": -0.48, "sum over the atoms from the gas": -0.04}, "gap_eV": {"r²SCAN+rVV10": 1.5, "HSE06-D3(BJ)": 1.9}, "dipole_e_Å": 0.07}, {"state": "the path's end", "is": "a minimum", "energy_eV": -1.88, "lengths_Å": {"Zn103–P13": 2.4, "C104–In4": 2.18, "Zn103–C104": 4.49}, "bonded_neighbours_Å": {"In4": "C104 2.18, P17 2.56, P13 2.59, P14 2.65", "P13": "Zn103 2.40, In3 2.49, In25 2.55, In4 2.59", "Zn103": "C108 1.97, P13 2.40, P21 2.47, P11 2.48", "C104": "H105 1.09, H107 1.09, H106 1.09, In4 2.18"}, "bader_charges_e": {"In4": 1.03, "P13": -0.92, "Zn103": 0.76, "C104": -0.36, "sum over the atoms from the gas": -0.06}, "gap_eV": {"r²SCAN+rVV10": 1.5, "HSE06-D3(BJ)": 1.9}, "dipole_e_Å": -0.17, "other_bonds_since_the_reactants": "P11–Zn103 and P21–Zn103 formed"}]}, "structures": {"about": "Positions in Å of the reacting groups and the atoms that hold them, with the vacuum along +z. The slab is periodic in its plane, so two bonded atoms may be printed a cell apart. The minima and saddles are r²SCAN+rVV10's.", "the path's start": "In3 13.17 2.24 17.79; In4 9.76 4.17 17.84; P11 7.51 0.01 17.72; P13 10.70 1.85 17.71; P14 7.19 4.17 17.60; P17 10.66 6.50 17.74; P21 10.64 -1.81 17.69; In25 10.80 2.03 15.12; Zn103 10.41 1.07 20.39; C104 8.98 2.34 20.75; H105 8.20 2.28 19.97; H106 8.50 2.16 21.71; H107 9.36 3.37 20.76; C108 11.83 -0.20 20.74; H109 12.64 -0.13 20.00; H110 12.27 -0.05 21.73; H111 11.43 -1.22 20.70", "the saddle": "In3 13.22 2.24 17.78; In4 9.75 4.12 18.07; P11 7.50 0.05 17.73; P13 10.77 1.84 17.58; P14 7.19 4.16 17.58; P17 10.65 6.47 17.77; P21 10.65 -1.81 17.71; In25 10.79 2.05 15.02; Zn103 9.80 1.81 19.81; C104 9.31 3.75 20.51; H105 8.33 3.45 20.90; H106 10.05 3.69 21.32; H107 9.21 4.82 20.31; C108 9.87 0.24 20.96; H109 10.87 -0.21 20.91; H110 9.64 0.47 22.00; H111 9.16 -0.50 20.60", "the path's end": "In3 13.14 2.21 17.83; In4 9.73 4.24 18.51; P11 7.41 0.03 17.66; P13 10.68 1.98 17.65; P14 7.24 4.20 17.61; P17 10.66 6.50 17.74; P21 10.71 -1.88 17.64; In25 10.78 2.08 15.11; Zn103 9.66 0.08 18.71; C104 9.54 4.12 20.68; H105 8.79 3.39 20.95; H106 10.49 3.83 21.12; H107 9.25 5.10 21.07; C108 9.60 -0.09 20.68; H109 10.60 -0.22 21.09; H110 9.17 0.80 21.14; H111 9.00 -0.95 20.97"}, "run_times": ["relaxations with the learned potential PET-MAD and D3(BJ) (102 atoms): 43 s on 8 vCPUs (AMD EPYC).", "search for the step's paths with the learned potential PET-MAD and D3(BJ) (111 atoms): 2,688 s on 16 vCPUs (AMD EPYC).", "r²SCAN+rVV10 relaxation in our DFT code, with the learned potential PET-MAD choosing the steps, 3 runs (102 to 111 atoms): 113 to 439 s each on 16 vCPUs (AMD EPYC, Intel Xeon).", "r²SCAN+rVV10 single point in our DFT code, with a search for lower electronic states, 7 runs (102 to 111 atoms): 162 to 735 s each on 16 vCPUs (AMD EPYC, Intel Xeon).", "r²SCAN+rVV10 relaxation of a molecule in our DFT code, with the learned potential PET-MAD choosing the steps (9 atoms): 16 s on 8 vCPUs (AMD EPYC).", "r²SCAN+rVV10 single point of a molecule in our DFT code, with a search for lower electronic states (9 atoms): 17 s on 8 vCPUs (AMD EPYC).", "r²SCAN+rVV10 search for saddles and their ends in our DFT code, with the learned potential PET-MAD choosing the steps (111 atoms): 9,322 s on 16 vCPUs (Intel Xeon).", "rev-vdW-DF2 single point of a molecule in our DFT code, with a search for lower electronic states (9 atoms): 94 s on 8 vCPUs (Intel Xeon).", "RPBE single point of a molecule in our DFT code, with a search for lower electronic states (9 atoms): 56 s on 8 vCPUs (Intel Xeon).", "HSE06-D3(BJ) single point of a molecule in our DFT code, with a search for lower electronic states (9 atoms): 121 s on 8 vCPUs (Intel Xeon).", "ωB97M-V single point of a molecule in our DFT code, with a search for lower electronic states (9 atoms): 247 s on 8 vCPUs (Intel Xeon).", "rev-vdW-DF2 single point in our DFT code, with a search for lower electronic states (102 atoms): 225 s on 16 vCPUs (Intel Xeon).", "RPBE single point in our DFT code, with a search for lower electronic states (102 atoms): 191 s on 16 vCPUs (Intel Xeon).", "HSE06-D3(BJ) single point in our DFT code, with a search for lower electronic states (102 atoms): 28 s on one H100.", "ωB97M-V single point in our DFT code, with a search for lower electronic states (102 atoms): 95 s on one H100.", "rev-vdW-DF2 single points on 3 structures in our DFT code, with a search for lower electronic states (111 atoms): 398 s on 16 vCPUs (AMD EPYC).", "RPBE single points on 3 structures in our DFT code, with a search for lower electronic states (111 atoms): 415 s on 16 vCPUs (Intel Xeon).", "HSE06-D3(BJ) single points on 3 structures in our DFT code, with a search for lower electronic states (111 atoms): 103 s on one H100.", "ωB97M-V single points on 3 structures in our DFT code, with a search for lower electronic states (111 atoms): 312 s on one H100.", "r²SCAN+rVV10 force constants by finite differences in our DFT code, 4 runs (102 to 111 atoms): 736 to 4,030 s each on 16 vCPUs (AMD EPYC, Intel Xeon).", "r²SCAN+rVV10 force constants by finite differences in our DFT code (9 atoms): 778 s on 8 vCPUs (Intel Xeon)."]}